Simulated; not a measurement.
{"formula": "CaSnO2S", "space_group": "P4mm", "property": "refractive index and optical absorption", "method": {"name": "r²SCAN by independent particles, moved to HSE06's gap, without excitons, local fields, phonons or spin–orbit coupling", "program": "dft", "known_error": "In our tests on 54 crystals with direct gaps over 1.2 eV, it missed the refractive index measured below the gap by 3% on average, while Abbe numbers were about a quarter too high, and absorption near the edge was often only half the measured."}, "notes": ["The onsets share the error of HSE06's gap. In our tests on 150 semiconductors to which it gave 1 to 4 eV, HSE06 missed the measured gap by 0.3 eV on average, and was up to about 1 eV too narrow in ionic ones.", "The remaining notes are on the crystal's structure and ground state.", "The gap in r²SCAN is typically 20 to 30% too narrow, by our tests."], "caution": "Some of these results are doubtful; see the notes after them.", "values": {"refractive_index_at_long_wavelengths": 2.08, "electronic_permittivity": 4.32, "refractive_index_at_589_nm": 2.18, "refractive_index_at_589_nm_by_polarisation": {"across c": 2.1, "along c": 2.34}, "birefringence_at_long_wavelengths": 0.189, "birefringence_at_589_nm": 0.241, "abbe_number": null, "onset_of_direct_absorption_at_1_per_μm_eV": 2.37, "onset_above_band_gap_eV": 0.56, "onset_of_direct_absorption_at_10_per_μm_eV": 4.29, "direct_absorption_at_589_nm_per_μm": 0.81, "efficiency_of_an_ideal_solar_cell_0.5_μm_thick_by_direct_absorption_percent": 15.5}, "structure": {"cell": {"a": 3.842, "c": 5.791}, "sites": [["Ca", "1a", 0, 0, 0], ["Sn", "1b", 0.5, 0.5, 0.3708], ["O", "2c", 0.5, 0, 0.2438], ["S", "1b", 0.5, 0.5, 0.7784]], "relaxed_in": "r²SCAN", "starting_structure": "a calculated one from the Open Quantum Materials Database"}, "ground_state": {"method": "r²SCAN", "program": "dft", "energy_above_hull_meV_per_atom": 22, "magnetic_order": "none"}, "notes_on_the_results": {"notes": ["Every transition is moved up by 0.63 eV, which makes the least direct gap 1.90 eV, as in HSE06. The band gap in HSE06 is 1.81 eV, and without phonons nothing is absorbed between the two.", "The transition across r²SCAN's least direct gap, at Γ, is weak: its Kane energy 2|p|²/m is 0.88 eV, as a mean over polarisations (1.3 across c and 0.00 along c). That is summed over the 2 transitions within about 0.03 eV of the lowest. The first transition at that point whose mean Kane energy is 1 eV or more lies 0.75 eV higher.", "Direct absorption that is under 1 per μm, but can still matter in a thick piece, begins at the least direct gap of 1.90 eV.", "Some polarisation reaches 1 per μm at 2.01 eV, and at 2.63 eV all of them do, a spread of 0.61 eV. By axis, it is first reached at 2.01 eV across c and 2.63 eV along c.", "Up to 9 eV, the mean ε₂, smoothed, has peaks of 4.5 at 6.5 eV and 6.3 at 7.4 eV.", "Light of 589 nm lies above the direct gap, so the index there is the real part of a complex one, which we haven't tested and which can change fast with the wavelength. The mean index rises by 0.0442 from 656 to 486 nm, for an Abbe number of 26.7, which doesn't count, since the crystal absorbs at or near those wavelengths.", "Sunlight (AM1.5G) offers 19.5 mA/cm² above the band gap of 1.81 eV, of which a film 500 nm thick on a mirror, with no reflection at its front, absorbs 11.3 by direct transitions. With only the radiative loss of a perfect absorber with that gap, a film's efficiency would be 15.5%."]}, "run_times": {"this_property": ["HSE06 single point with band energies (5 atoms, 245 k-points, bands at 6 k-points): 21 s on 16 vCPUs (AMD EPYC).", "r²SCAN single point with independent-particle optics, 2 runs (5 atoms, 192 k-points): 6 s (1 k-point for the optics, 13 empty bands) and 25 s (23 empty bands) on 4 vCPUs (AMD EPYC).", "Together these used 7.7 vCPU-minutes."]}}